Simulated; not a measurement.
{"formula": "C2H8NO3P", "space_group": "P2_12_12_1", "property": "effective masses", "method": {"name": "r²SCAN+rVV10 without spin–orbit coupling or phonons, as the bare bands' conductivity masses, averaged over each edge's carriers at 300 K", "program": "The DFT code and BoltzTraP2 26.3.1"}, "notes": ["A carrier's mass is the harmonic mean over directions.", "The distance to the next band is the least at one k-point, among the states within 0.1 eV of the edge.", "Coordinates of k are in the reciprocal axes of the conventional cell.", "The remaining notes are on the crystal's structure and ground state.", "In a crystal of molecules, the gap in r²SCAN+rVV10 was typically 35 to 45% narrower than by G₀W₀ in our tests."], "caution": "Some of these results are doubtful; see the notes after them.", "structure": {"cell": {"a": 4.787, "b": 10.084, "c": 10.487}, "sites": [["C", "4a", 0.1228, 0.1979, 0.3503], ["C", "4a", 0.2382, 0.2147, 0.2164], ["H", "4a", 0.0314, 0.5106, 0.8664], ["H", "4a", 0.0265, 0.8477, 0.3875], ["H", "4a", 0.0334, 0.7883, 0.7184], ["H", "4a", 0.1047, 0.705, 0.1491], ["H", "4a", 0.1578, 0.4188, 0.2312], ["H", "4a", 0.1836, 0.1012, 0.3877], ["H", "4a", 0.206, 0.2737, 0.4142], ["H", "4a", 0.177, 0.6292, 0.5969], ["P", "4a", 0.1273, 0.0814, 0.1086], ["O", "4a", 0.1617, 0.1287, 0.9732], ["O", "4a", 0.1624, 0.5371, 0.3545], ["O", "4a", 0.1696, 0.0368, 0.6434], ["N", "4a", 0.1642, 0.3466, 0.1603]], "relaxed_in": "r²SCAN+rVV10", "starting_structure": "a measured one from the Crystallography Open Database"}, "values": {"electron_mass_mₑ": 1.1, "electron_masses_by_direction_mₑ": {"along a": 0.9, "along c": 1.2, "along b": 1.3}, "electron_density_of_states_mass_mₑ": 1.1, "effective_density_of_conduction_states_at_300_K_per_cm3": 3e+19, "conduction_bottom_at": "Γ", "distance_to_the_next_conduction_band_eV": 0.45, "hole_mass_mₑ": 6.2, "hole_masses_by_direction_mₑ": {"along b": 5.1, "along c": 5.3, "along a": 9.8}, "hole_density_of_states_mass_mₑ": 7.2, "effective_density_of_valence_states_at_300_K_per_cm3": 4.8e+20, "valence_top_at": "near k = (0.43, 0, 0)", "distance_to_the_next_valence_band_eV": 0.0}, "ground_state": {"method": "r²SCAN+rVV10", "program": "dft", "energy_above_hull_meV_per_atom": 70, "magnetic_order": "none"}, "notes_on_the_results": {"on_the_method": {"known_error": "We have no test on crystals of molecules or on bands as narrow as its holes', whose masses depend strongly on the functional, and whose real carriers often hop as small polarons."}}, "run_times": {"this_property": ["r²SCAN+rVV10 single point with band energies, 7 runs (60 atoms, 24 k-points): from 8 s (bands at 1 k-point) to 83 s (bands at 320 k-points) on 16 vCPUs, summing to 5.5 min.", "BoltzTraP2, band interpolation and Boltzmann transport (60 atoms, 10 bands, 497 irreducible k-points): 18 s on 4 vCPUs (AMD EPYC).", "Together these used 89 vCPU-minutes."]}}